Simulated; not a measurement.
{"material": "Pb(111) on Ca-ended CaZrO₃(010) (orthorhombic perovskite structure)", "family": "metal films on oxides and halides", "design": {"metal": "Pb(111)", "substrate": "CaZrO3(010):Ca"}, "interface": "Pb(111) on Ca-ended CaZrO₃(010) (orthorhombic perovskite structure)", "metal_structure": "fcc", "model": "A clean film on a clean face, at 0 K. It is strained to a common cell with at least six of its atoms to a layer, and never to a smaller one or a multiple of that, even where the two lattices match, so it usually meets the face at many different sites. The work of adhesion is the work to part them, or twice the metal's surface energy if that is less. The contact angle follows from it by the Young–Dupré equation.", "method": "r²SCAN+rVV10 with PAW at 450 eV, in the DFT code. The learned potential PET-MAD searched for the face's reconstruction and the film's placing, and DFT relaxed the lowest that it found, with the ceramic's lower half held and the film's outer layers rigid. There is no dipole correction. Each material's crystal and surface energy, and an insulator's band edges, were calculated once beforehand, and aren't among this design's timed runs.", "check_against_measurements": {"summary": "The work of adhesion was compared with published wetting, mostly read at second hand (Harding 1970, Ogino 1973, Li 1992, Gladkikh 2015, and others). Nearly all is of liquid drops, whose works were divided by 0.78, the median ratio of the liquids' measured tensions to the calculated surface energies. On 46 pairs, changes were 0.73 J/m² off, against 0.84 for predicting none, but changes of substrate alone were no better than predicting none, and Fe, Co and Ni on silica came out about 1 J/m² too low. So the least change is supported only for a change of metal. A single contact angle, fitted to all pairs, does better, at 0.60. Pairs that reacted in the laboratory were left out, though some are allowed here, such as Ti on MgO. The angle was not scored, and the height and the barrier are unchecked. Three pairs that were found later, on Y₂O₃ and BaTiO₃, were missed by 0.4 to 0.6 J/m², and leave those figures nearly as they are. Only 16 of the listed crystals were compared, so the rest are unchecked, as are films of Sb, Bi and compounds.", "properties": {"work of adhesion": {"bar": "missed, with an error in a change of 0.73 J/m² where at most 0.45 was allowed, and 73% of signs right where 80% were needed", "least_change_taken_as_resolved": "0.8 J/m²"}}, "failed": {"a work of adhesion's change between two substrates": "an error in a change of 0.68 J/m², against a bar of 0.45 and 0.60 for predicting no change"}}, "warnings": ["This face's ending names its highest atoms, or an ionic crystal's highest cation, which needn't make up its whole outer plane."], "work_of_adhesion_J_per_m2": 0.59, "work_to_part_J_per_m2": 0.59, "work_to_part_before_sides_relax_J_per_m2": 0.79, "work_to_part_by_PET_MAD_J_per_m2": 0.36, "given_back_as_sides_relax_J_per_m2": {"film": 0.11, "ceramic": 0.09}, "contact_angle_degrees": 75, "metal_surface_energy_J_per_m2": 0.47, "ceramic_surface_energy_mean_of_both_faces_J_per_m2": 1.48, "first_layer_above_highest_ceramic_atom_angstrom": 2.87, "first_layer_to_nearest_ceramic_atom": {"Pb–Ca": {"least_angstrom": 3.37, "mean_angstrom": 3.49, "film_atoms": 6, "film_atoms_near_the_least": 6, "near_means_within_angstrom": 0.35}, "Pb–O": {"least_angstrom": 2.44, "mean_angstrom": 3.31, "film_atoms": 6, "film_atoms_near_the_least": 2, "near_means_within_angstrom": 0.35}, "Pb–Zr": {"least_angstrom": 4.45, "mean_angstrom": 5.12, "film_atoms": 6, "film_atoms_near_the_least": 2, "near_means_within_angstrom": 0.35}}, "in_the_top_angstrom_of_a_cell_of_the_bare_face": "2 O and 2 Ca", "area_angstrom2": 64.1, "film_principal_strains": [0.0591, -0.0514], "angle_as_laid_between_film_shortest_in_plane_bond_and_face_shortest_repeat_degrees": 0.0, "k_mesh": [5, 3, 1], "electron_barrier_with_HSE06_edges_eV": 2.35, "ceramic_HSE06_gap_on_its_mesh_eV": 5.66, "barrier_range_over_the_middle_atoms_eV": 0.21, "barrier_definition": "The bulk's HSE06 conduction edge, lined up on the electrostatic potential at the slab's middle atoms, less the slab's r²SCAN+rVV10 Fermi level. The range is the span of those atoms' line-ups. That span is between single sites of a thin, relaxed slab, and isn't the mean's error. In 173 test designs the innermost atoms alone moved the mean by at most about 0.25 eV.", "bulk_HSE06_and_r2SCAN_edges_seconds_on_16_CPUs": 69, "crystals": ["CaZrO₃ is indexed in Pnma, with a = 5.755 Å, b = 7.991 Å, c = 5.565 Å, as DFT relaxed it. It started from the Crystallography Open Database's entry 1532747, which PET-MAD relaxed first."], "structure_relaxed_by_PET_MAD": {"cell_angstrom": [[0.0, 5.755, 0.0], [-11.13, 0.0, 0.0], [0.0, 0.0, 37.112]], "elements": ["Ca", "Ca", "Ca", "Ca", "O", "O", "O", "O", "O", "O", "O", "O", "Zr", "Zr", "Zr", "Zr", "O", "O", "O", "O", "Ca", "Ca", "Ca", "Ca", "O", "O", "O", "O", "O", "O", "O", "O", "Zr", "Zr", "Zr", "Zr", "O", "O", "O", "O", "Ca", "Ca", "Ca", "Ca", "O", "O", "O", "O", "O", "O", "O", "O", "Zr", "Zr", "Zr", "Zr", "O", "O", "O", "O", "Ca", "Ca", "Ca", "Ca", "O", "O", "O", "O", "O", "O", "O", "O", "Zr", "Zr", "Zr", "Zr", "O", "O", "O", "O", "Pb", "Pb", "Pb", "Pb", "Pb", "Pb", "Pb", "Pb", "Pb", "Pb", "Pb", "Pb", "Pb", "Pb", "Pb", "Pb", "Pb", "Pb", "Pb", "Pb", "Pb", "Pb", "Pb", "Pb"], "positions_angstrom": [[-2.744, 5.414, 19.711], [-8.279, 5.394, 19.833], [-5.632, 2.516, 19.836], [-0.062, 2.54, 19.714], [-2.25, 3.13, 19.919], [-7.73, 3.195, 19.807], [-0.561, 0.256, 19.919], [-6.175, 0.317, 19.808], [-3.854, 1.117, 18.338], [-9.421, 1.125, 18.403], [-4.503, 3.996, 18.389], [-10.061, 4.001, 18.355], [-2.821, 2.853, 17.92], [-8.32, 2.856, 17.928], [-5.6, 5.733, 17.922], [-11.099, 5.732, 17.926], [-1.738, 4.656, 17.528], [-7.281, 4.625, 17.394], [-1.049, 1.78, 17.528], [-6.644, 1.744, 17.392], [-2.724, 0.28, 15.888], [-8.279, 0.298, 15.859], [-0.063, 3.158, 15.886], [-5.638, 3.174, 15.863], [-3.363, 2.632, 15.895], [-8.963, 2.614, 15.863], [-4.955, 5.491, 15.861], [-10.554, 5.51, 15.899], [-1.099, 1.715, 14.352], [-6.66, 1.722, 14.324], [-1.686, 4.593, 14.351], [-7.255, 4.6, 14.322], [-5.561, -0.005, 13.885], [-11.133, -0.006, 13.881], [-2.782, 2.87, 13.879], [-8.353, 2.872, 13.886], [-4.464, 4.014, 13.421], [-10.045, 4.02, 13.429], [-3.869, 1.142, 13.428], [-9.448, 1.135, 13.424], [-2.859, 5.455, 11.866], [-8.423, 5.455, 11.866], [-5.488, 2.578, 11.866], [-11.053, 2.578, 11.866], [-2.177, 3.12, 11.866], [-7.742, 3.12, 11.866], [-0.605, 0.242, 11.866], [-6.17, 0.242, 11.866], [-3.911, 1.182, 10.366], [-9.476, 1.182, 10.366], [-4.437, 4.059, 10.365], [-10.001, 4.059, 10.365], [-2.78, 2.863, 9.888], [-8.345, 2.863, 9.888], [-5.567, 5.741, 9.888], [-0.002, 5.741, 9.888], [-1.665, 4.584, 9.385], [-7.23, 4.584, 9.385], [-1.117, 1.706, 9.384], [-6.682, 1.706, 9.384], [-2.625, 0.254, 7.749], [-8.19, 0.254, 7.749], [-0.157, 3.131, 7.749], [-5.721, 3.131, 7.749], [-3.417, 2.656, 7.872], [-8.982, 2.656, 7.872], [-4.93, 5.534, 7.872], [-10.495, 5.534, 7.872], [-1.201, 1.574, 6.319], [-6.766, 1.574, 6.319], [-1.581, 4.452, 6.319], [-7.146, 4.452, 6.319], [-5.436, 0.012, 5.963], [-11.0, 0.012, 5.963], [-2.911, 2.89, 5.963], [-8.476, 2.89, 5.963], [-4.492, 3.999, 5.5], [-10.056, 3.999, 5.5], [-3.855, 1.121, 5.5], [-9.42, 1.121, 5.5], [-6.086, 8.748, 23.172], [-4.196, 5.835, 22.963], [-9.816, 8.714, 22.974], [-7.926, 5.872, 23.181], [-13.54, 8.692, 22.399], [-11.564, 5.816, 22.396], [-6.043, 4.97, 25.816], [-4.131, 7.825, 25.724], [-9.9, 4.951, 25.726], [-7.984, 7.851, 25.816], [-13.474, 4.938, 25.617], [-11.689, 7.817, 25.614], [-6.115, 7.06, 28.752], [-4.26, 4.182, 28.752], [-9.825, 7.06, 28.752], [-7.97, 4.182, 28.752], [-13.535, 7.06, 28.752], [-11.68, 4.182, 28.752], [-6.115, 8.978, 31.612], [-4.26, 6.1, 31.612], [-9.825, 8.978, 31.612], [-7.97, 6.1, 31.612], [-13.535, 8.978, 31.612], [-11.68, 6.1, 31.612]]}, "structure_relaxed_by_DFT": {"cell_angstrom": [[0.0, 5.755, 0.0], [-11.13, 0.0, 0.0], [0.0, 0.0, 37.112]], "elements": ["Ca", "Ca", "Ca", "Ca", "O", "O", "O", "O", "O", "O", "O", "O", "Zr", "Zr", "Zr", "Zr", "O", "O", "O", "O", "Ca", "Ca", "Ca", "Ca", "O", "O", "O", "O", "O", "O", "O", "O", "Zr", "Zr", "Zr", "Zr", "O", "O", "O", "O", "Ca", "Ca", "Ca", "Ca", "O", "O", "O", "O", "O", "O", "O", "O", "Zr", "Zr", "Zr", "Zr", "O", "O", "O", "O", "Ca", "Ca", "Ca", "Ca", "O", "O", "O", "O", "O", "O", "O", "O", "Zr", "Zr", "Zr", "Zr", "O", "O", "O", "O", "Pb", "Pb", "Pb", "Pb", "Pb", "Pb", "Pb", "Pb", "Pb", "Pb", "Pb", "Pb", "Pb", "Pb", "Pb", "Pb", "Pb", "Pb", "Pb", "Pb", "Pb", "Pb", "Pb", "Pb"], "positions_angstrom": [[-2.758, 5.411, 19.677], [-8.259, 5.387, 19.769], [-5.646, 2.509, 19.766], [-0.037, 2.534, 19.682], [-2.217, 3.146, 19.908], [-7.746, 3.186, 19.781], [-0.579, 0.27, 19.91], [-6.157, 0.307, 19.781], [-3.854, 1.14, 18.334], [-9.433, 1.14, 18.394], [-4.483, 4.016, 18.384], [-10.061, 4.018, 18.343], [-2.811, 2.862, 17.902], [-8.325, 2.862, 17.904], [-5.59, 5.74, 17.899], [-11.102, 5.739, 17.908], [-1.74, 4.675, 17.512], [-7.289, 4.65, 17.39], [-1.044, 1.798, 17.512], [-6.628, 1.771, 17.389], [-2.714, 0.294, 15.87], [-8.275, 0.308, 15.838], [-0.069, 3.173, 15.869], [-5.639, 3.186, 15.839], [-3.362, 2.646, 15.889], [-8.967, 2.626, 15.855], [-4.946, 5.503, 15.853], [-10.552, 5.524, 15.893], [-1.097, 1.725, 14.345], [-6.661, 1.727, 14.321], [-1.686, 4.602, 14.345], [-7.251, 4.605, 14.322], [-5.558, 0.001, 13.879], [-11.131, -0.0, 13.875], [-2.782, 2.877, 13.874], [-8.354, 2.879, 13.88], [-4.47, 4.013, 13.417], [-10.046, 4.021, 13.422], [-3.867, 1.144, 13.42], [-9.442, 1.135, 13.419], [-2.859, 5.455, 11.866], [-8.423, 5.455, 11.866], [-5.488, 2.578, 11.866], [-11.053, 2.578, 11.866], [-2.177, 3.12, 11.866], [-7.742, 3.12, 11.866], [-0.605, 0.242, 11.866], [-6.17, 0.242, 11.866], [-3.911, 1.182, 10.366], [-9.476, 1.182, 10.366], [-4.437, 4.059, 10.365], [-10.001, 4.059, 10.365], [-2.78, 2.863, 9.888], [-8.345, 2.863, 9.888], [-5.567, 5.741, 9.888], [-0.002, 5.741, 9.888], [-1.665, 4.584, 9.385], [-7.23, 4.584, 9.385], [-1.117, 1.706, 9.384], [-6.682, 1.706, 9.384], [-2.625, 0.254, 7.749], [-8.19, 0.254, 7.749], [-0.157, 3.131, 7.749], [-5.721, 3.131, 7.749], [-3.417, 2.656, 7.872], [-8.982, 2.656, 7.872], [-4.93, 5.534, 7.872], [-10.495, 5.534, 7.872], [-1.201, 1.574, 6.319], [-6.766, 1.574, 6.319], [-1.581, 4.452, 6.319], [-7.146, 4.452, 6.319], [-5.436, 0.012, 5.963], [-11.0, 0.012, 5.963], [-2.911, 2.89, 5.963], [-8.476, 2.89, 5.963], [-4.492, 3.999, 5.5], [-10.056, 3.999, 5.5], [-3.855, 1.121, 5.5], [-9.42, 1.121, 5.5], [-6.067, 8.746, 23.088], [-4.173, 5.83, 22.9], [-9.86, 8.71, 22.925], [-7.98, 5.869, 23.096], [-13.545, 8.693, 22.337], [-11.579, 5.819, 22.34], [-6.043, 4.953, 25.712], [-4.167, 7.83, 25.642], [-9.884, 4.956, 25.651], [-7.993, 7.833, 25.716], [-13.487, 4.962, 25.611], [-11.698, 7.841, 25.616], [-6.097, 7.077, 28.54], [-4.242, 4.2, 28.54], [-9.807, 7.077, 28.54], [-7.952, 4.2, 28.54], [-13.517, 7.077, 28.54], [-11.662, 4.2, 28.54], [-6.097, 8.996, 31.4], [-4.242, 6.118, 31.4], [-9.807, 8.996, 31.4], [-7.952, 6.118, 31.4], [-13.517, 8.996, 31.4], [-11.662, 6.118, 31.4]]}, "run_times": ["search of a film's placings with PET-MAD (104 atoms): 54 s on 16 vCPUs (Intel Xeon).", "r²SCAN+rVV10 relaxation of a slab, 5 runs (24 to 104 atoms): 54 to 601 s each on 16 vCPUs (AMD EPYC, Intel Xeon).", "r²SCAN+rVV10 levels of a slab (104 atoms): 141 s on 16 vCPUs (AMD EPYC)."]}